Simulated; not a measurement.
{"formula": "Ba2Mo15Se19", "space_group": "R-3c", "property": "relaxed structure and formation energy", "method": {"name": "r²SCAN", "program": "dft", "known_error": "On compounds other than oxides and halides in our tests, it missed measured formation enthalpies by 0.06 eV per atom and volumes by 1.6% on average. Its competing phases and elements may have used any of our builds. Put on one zero, their energies agreed within 0.13 meV per atom in nine of ten, but about one magnetic run in fifty ended in another state."}, "notes": ["A learned potential took the relaxation's first steps, and DFT finished it. No distortion of lower symmetry was looked for, except any that an order of spins or orbitals brings, so the crystal may be unstable against one.", "The hull is built from a list of measured and predicted phases of these elements, in the same method. Most of those were relaxed by a learned potential and then loosely by DFT, which in a few left the potential's cell as it was.", "In our tests the cohesive energies of 22 transition metals missed by 0.4 eV per atom on average, and a compound carries its elements' errors in proportion.", "The states at the Fermi level are averaged over about 0.1 eV.", "A label such as Mo1 counts that element's sites, in the structure's order.", "The formation energy is relative to bcc Ba, bcc Mo and trigonal Se.", "Our list of phases has no other structure of this formula, so none was compared."], "structure": {"cell": {"a": 9.937, "c": 57.814}, "sites": [["Ba", "12c", 0, 0, 0.1162], ["Mo", "18e", 0.1554, 0, 0.25], ["Mo", "36f", 0.0091, 0.1553, 0.7112], ["Mo", "36f", 0.0163, 0.1615, 0.9809], ["Se", "12c", 0, 0, 0.0544], ["Se", "12c", 0, 0, 0.1757], ["Se", "18e", 0.6964, 0, 0.25], ["Se", "36f", 0.0145, 0.3821, 0.684], ["Se", "36f", 0.0164, 0.3745, 0.9529]], "relaxed_in": "r²SCAN", "before_relaxation": {"source": "a calculated one from the Materials Project", "space_group": "R-3c", "cell": {"a": 9.95, "c": 58.179}, "sites": [["Ba", "12c", 0, 0, 0.1151], ["Mo", "18e", 0.1568, 0, 0.25], ["Mo", "36f", 0.0112, 0.1589, 0.7108], ["Mo", "36f", 0.0195, 0.165, 0.9806], ["Se", "12c", 0, 0, 0.0545], ["Se", "12c", 0, 0, 0.1756], ["Se", "18e", 0.6958, 0, 0.25], ["Se", "36f", 0.0113, 0.3837, 0.6837], ["Se", "36f", 0.0158, 0.375, 0.9529]]}}, "values": {"formation_energy_eV_per_atom": -0.832, "energy_above_hull_meV_per_atom": 0, "cohesive_energy_eV_per_atom": 4.63, "band_gap_eV": 0.0, "states_at_fermi_level_per_eV_per_atom": 0.52, "unenhanced_sommerfeld_coefficient_mJ_per_K2_per_mol_of_atoms": 1.23, "density_g_per_cm3": 6.48, "volume_Å3_per_atom": 22.89, "magnetic_order": "none", "dimensions_of_bonding": 3, "is_polar": false, "nearest_neighbours_Å": {"Mo–Se": 2.54, "Ba–Se": 3.3}, "neighbours": {"Ba": "11 Se at 3.30 to 3.96 Å", "Mo1": "4 Se (2 at 2.58 and 2 at 2.61 Å) and 6 Mo (4 at 2.67 and 2 at 2.75 Å)", "Mo2": "5 Se at 2.54 to 2.73 Å and 4 Mo (2 at 2.60, 1 at 2.67 and 1 at 2.75 Å)", "Mo3": "5 Se at 2.55 to 2.66 Å and 4 Mo (2 at 2.65 and 2 at 2.69 Å)", "Se1 and Se2": "3 Mo at 2.54 to 2.55 Å and 1 Ba at 3.44 to 3.57 Å", "Se3": "4 Mo (2 at 2.61 and 2 at 2.71 Å) and 2 Ba at 3.96 Å", "Se4": "4 Mo at 2.58 to 2.73 Å and 1 Ba at 3.77 Å", "Se5": "4 Mo (1 at 2.58, 1 at 2.60 and 2 at 2.66 Å) and 1 Ba at 3.30 Å"}, "lowest_mixture_of_other_formulas": [{"formula": "BaMo6Se6", "space_group": "P-6", "share_of_atoms": 0.671, "formation_energy_eV_per_atom": -0.848, "structure_is_by_analogy": true}, {"formula": "MoSe2", "space_group": "P6_3/mmc", "share_of_atoms": 0.321, "formation_energy_eV_per_atom": -0.746, "structure_is_from": "the Materials Project"}, {"formula": "BaSe", "space_group": "Fm-3m", "share_of_atoms": 0.008, "formation_energy_eV_per_atom": -2.389, "structure_is_from": "the Materials Project"}], "energy_above_that_mixture_meV_per_atom": -5}, "measured": ["Measured: band gap 0 eV (rhombohedral In2Mo15Se19 type, a metal, no gap)."], "notes_on_the_results": {"notes": ["Through its 11 Se, Ba shares faces with 3 Mo, edges with 6 Mo, and corners with 3 Ba and 21 Mo. Through its 4 Se, Mo1 shares edges with 2 Ba and 4 Mo, and corners with 2 Ba and 4 Mo (Mo–Se–Mo 62 to 132°). Through its 5 Se, Mo2 shares a face with 1 Ba, edges with 5 Mo, and corners with 3 Ba and 4 Mo (Mo–Se–Mo 112 to 132°). Through its 5 Se, Mo3 shares edges with 1 Ba and 5 Mo, and corners with 3 Ba and 4 Mo (Mo–Se–Mo 128 to 132°).", "The relaxed crystal is itself among the listed phases, one from the Materials Project, and the Materials Project or the COD lists a sample in its space group.", "No lower state came from starting with parallel or opposed spins.", "Its Fermi level lies about 0.1 eV below a gap of about 0.8 eV, with 8 holes between them for every 72 atoms."]}, "run_times": {"relaxation_and_ground_state": ["The learned potential PET-MAD, first guess at the structure, which DFT may not use (72 atoms): 13 s on 4 vCPUs (AMD EPYC).", "r²SCAN single point, 13 runs: from 15 s (72 atoms, 25 k-points, light settings) to 6.8 min (144 atoms, 18 k-points, spin-polarised, light settings) on 16 vCPUs, summing to 22 min.", "r²SCAN relaxation (72 atoms, 32 k-points, 6 steps): 1.9 min on 16 vCPUs (Intel Xeon).", "r²SCAN single point with band energies (72 atoms, 32 k-points, bands at 39 k-points): 2.1 min on 16 vCPUs (Intel Xeon).", "Together these used 6.8 vCPU-hours."]}}